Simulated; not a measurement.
{"molecule": "Mo(O)Me", "what": "How methyloxomolybdenum ionises, takes up an electron and breaks into ions, in the gas", "formula": "CH3MoO", "ligands": {"Me": "methyl"}, "about": "Each species is calculated as one molecule in vacuum, in its lowest form found. Molecules are chosen to fill series, and some have never been made.", "series": ["The ions of M(O)Me, in the gas", "The ions of Mo(O)X, in the gas", "The ions of MoOₙMe, in the gas", "The ions of Mo(O)Meₙ, in the gas", "Ions by the loss of O from M(O)Me, in the gas", "Ions by the loss of O from Mo(O)X, in the gas", "Ions by the loss of O from Mo(O)Meₙ, in the gas", "Ions by the loss of Me from M(O)Me, in the gas", "Ions by the loss of X from Mo(O)X, in the gas", "Ions by the loss of Me from MoOₙMe, in the gas"], "method": {"program": "PySCF 2.15.1, with density fitting. Our own code converges most of its orbitals, by direct minimisation, moves the atoms, and does some of its sums in a faster order.", "structures": "Relaxed in ωB97X-D3(BJ) and def2-TZVP (def2-SVP on C and H past 12 atoms), with core potentials beyond Kr, and with diffuse s and p functions for an anion. Differences of its forces gave the harmonic vibrations. Hirshfeld's charges and spins rest on spherical, spin-restricted Hartree–Fock atoms in their ground configurations, with fractional fillings.", "search": "A neutral's shapes, conformers and spins were searched with the learned potential OrbMol-v2, and then with DFT. Each ion was relaxed in its likely spins, first in def2-SVP, from the neutral's structure, from forms that the potential proposed and, with up to 8 atoms, from stretched and bent ones. It's the lowest form that any start reached, even if its bonds changed. Other isomers weren't searched for, and may lie lower.", "energies": "Differences of single points on those structures, with all electrons and scalar relativity (X2C), in x2c-TZVPPall with diffuse s, p and d functions (on H, x2c-TZVPall with a diffuse s). Each electronic state is the lowest found in ωB97X-D3(BJ), and the other methods start from it. Open shells are unrestricted, and so is a singlet where that was found to lower it. The main method is ωB97M-V, whose VV10 term is added after convergence, and B2GP-PLYP is a double hybrid. Each species has the spin that is lowest in ωB97M-V, unless all three other functionals put another lower. PBE0, and r²SCAN more so, tend to spread a hole or an extra electron too widely, which makes such ions too stable. An anion counts only if it holds its electron, in ωB97M-V and at its own structure, since the energy of one that doesn't depends on the basis.", "CCSD(T)": "On BHandHLYP's determinant of the same state, in x2c-QZVPPall with diffuse s to f functions (on H, x2c-TZVPPall with diffuse s and p). The empty orbitals are cut to the natural ones with fillings over about 10⁻⁴, and MP2 adds the rest. The valence is correlated, with the outer core of groups 1 to 12 and the filled d shell of groups 13 and 14. It isn't extrapolated to a complete basis.", "shared_terms": "Every method's value includes the same spin–orbit shift, from two-component X2C with Boettger's screening, in a split-valence basis, with 30% exact and 70% non-collinear Slater exchange, whose spin part is scaled where a transition metal's spin would otherwise change. In tests that scaling itself lowered a state by up to 0.14 eV (2% of an ionisation energy), and which states had it isn't recorded. The shift can also miss much of a degenerate level's lowering, which matters most in small radicals of heavy metals. Adiabatic values and thresholds are for 0 K, with the same unscaled zero-point energies. Vertical ones have none. An affinity is positive where the anion lies below the neutral.", "neutrals_whose_search_was_refined_in_PBE0-D3(BJ)_in_dft": ["MoO", "CH3"]}, "checks_against_measurements": ["On 24 measured vertical ionisation energies of transition metals' compounds (d⁰ and d¹⁰ halides and oxides, metallocenes and two carbonyls), ωB97M-V is off by a mean of 0.22 eV (2.3%), which passes the limit of 5% that was set beforehand, as do its trends. It had no case like this one, so this counts as unchecked.", "On 23 measured adiabatic ionisation energies of transition metals' compounds (small oxides, carbonyls, Cp compounds and three monofluorides), ωB97M-V is off by a mean of 0.22 eV (2.9%), which passes the limit of 5% that was set beforehand, as do its trends. It had no case like this one, so this counts as unchecked.", "On 36 measured adiabatic electron affinities of transition metals' compounds (mostly oxides and carbonyls, with only two halides), ωB97M-V is off by a mean of 0.20 eV (9.8%), which passes the limit of 12% that was set beforehand, as do its trends. It had no case like this one, so this counts as unchecked.", "On 14 measured vertical detachment energies (two thirds of them of metal halides' closed-shell anions), ωB97M-V is off by a mean of 0.13 eV (2.7%), but that is too few to judge. It gave no value for 1 more. Its mean signed error is -2.0%, and its largest is 0.22 eV. Its differences between related molecules are 17% off, and 5 of the 5 that are clearly not zero have the right sign. The other methods' mean errors are PBE0-D3(BJ) 11.1% on 14, r²SCAN-D4 15.0% on 14, B2GP-PLYP-D3(BJ) 5.4% on 14, CCSD(T) 1.2% on 14.", "On 16 measured thresholds of dissociative ionisation (of halomethanes, three hydrides and three carbonyls), ωB97M-V is off by a mean of 0.25 eV (2.1%), which passes the limit of 3% that was set beforehand, as do its trends. It had no case like this one, so this counts as unchecked.", "Vertical affinities and the other thresholds have no check of their own."], "check_of_the_search": "120 of these molecules, of up to 25 atoms, were drawn at random and calculated again from other starts, with twice the search. Of 63 main-group ones, 59 kept their ionisation energies and adiabatic affinity within 0.05 eV (about 0.5% of an ionisation energy), and in 1 a value changed by over 0.2 eV or only one search found the ion. Of 57 with a transition metal, 54 kept their ionisation energies and adiabatic affinity within 0.05 eV (about 0.5% of an ionisation energy), and in none a value changed by over 0.2 eV or only one search found the ion.", "check_in_a_second_code": "Psi4 1.11 repeated ωB97M-V's single points for 56 small molecules drawn at random, from its own first guess and with no search for the electronic state. Of 99 adiabatic ionisation energies and affinities, 88 agree within 0.02 eV (about 0.2% of an ionisation energy, or 1% of an affinity), and 9 differ by over 0.1 eV. In 8 of those Psi4's total energies are the higher, as they would be if it stopped in a higher state. The median difference is 0.3 meV. ", "doubts": ["Some of these results are doubtful; see the notes after them."], "ionisation": {"vertical_ionisation_energy": {"eV": {"ωB97M-V": 7.69, "PBE0-D3(BJ)": 7.77, "r²SCAN-D4": 7.8, "B2GP-PLYP-D3(BJ)": 7.63, "CCSD(T)": 7.7}, "agreement": "They agree on its sign, and span 0.17 eV (2% of ωB97M-V's).", "of_which_eV": {"spin–orbit": 0.0}}, "adiabatic_ionisation_energy": {"eV": {"ωB97M-V": 7.52, "PBE0-D3(BJ)": 7.57, "r²SCAN-D4": 7.59, "B2GP-PLYP-D3(BJ)": 7.43, "CCSD(T)": 7.52}, "agreement": "They agree on its sign, and span 0.16 eV (2% of ωB97M-V's).", "of_which_eV": {"zero-point": 0.01, "spin–orbit": 0.0}}, "the_ion's_relaxation_from_the_neutral's_structure_in_ωB97M-V_eV": -0.19, "the_orbital_that_is_emptied_in_ωB97M-V": {"percent_on": {"Mo 5s": 39, "Mo 4d": 35, "O 2p": 16, "beyond the free atoms' filled and partly filled shells": 9}, "rms_radius_Å": 1.6, "without_that_electron_it_is_a": "triplet"}}, "attachment": {"vertical_electron_affinity": {"eV": {"ωB97M-V": 1.04, "PBE0-D3(BJ)": 0.84, "r²SCAN-D4": 0.82, "B2GP-PLYP-D3(BJ)": 0.93, "CCSD(T)": 1.08}, "agreement": "They agree on its sign, and span 0.26 eV (25% of ωB97M-V's).", "of_which_eV": {"spin–orbit": 0.01}}, "adiabatic_electron_affinity": {"eV": {"ωB97M-V": 1.08, "PBE0-D3(BJ)": 0.88, "r²SCAN-D4": 0.87, "B2GP-PLYP-D3(BJ)": 0.98, "CCSD(T)": 1.14}, "agreement": "They agree on its sign, and span 0.27 eV (25% of ωB97M-V's).", "of_which_eV": {"zero-point": 0.02, "spin–orbit": 0.01}}, "anion's_vertical_detachment_energy": {"eV": {"ωB97M-V": 1.08, "PBE0-D3(BJ)": 0.87, "r²SCAN-D4": 0.85, "B2GP-PLYP-D3(BJ)": 0.96, "CCSD(T)": 1.11}, "agreement": "They agree on its sign, and span 0.26 eV (24% of ωB97M-V's).", "of_which_eV": {"spin–orbit": 0.01}}, "the_ion's_relaxation_from_the_neutral's_structure_in_ωB97M-V_eV": -0.02, "the_extra_electron's_orbital_in_the_relaxed_anion_in_ωB97M-V": {"percent_on": {"Mo 5s": 55, "Mo 4d": 35, "beyond the free atoms' filled and partly filled shells": 5}, "rms_radius_Å": 2.1, "without_that_electron_it_is_a": "quartet"}}, "breaking": {"a_threshold_is": "The least energy that an electron has to bring, for two parts at rest in their lowest forms. An ion can appear later than that, since no barrier or rate of breaking is calculated, and attachment happens only at the molecule's resonances, which aren't calculated either. A negative threshold means that the step gives out energy. To break a bond into neutrals or an ion pair, an electron usually has to excite the molecule first, which can take several eV more than the energy given. Only the breaks that are listed were calculated, and another, such as one within a ligand or the loss of H2 or HX, may need less.", "breaks": [{"parts": [{"species": "MoMe", "name": "methylmolybdenum", "spins": {"MoMe": "sextet", "MoMe⁺": "quintet", "MoMe⁻": "quintet"}, "in_ωB97M-V_eV": {"adiabatic ionisation energy": 7.16, "adiabatic electron affinity": 0.58}}, {"species": "O", "name": "oxygen atom", "spins": {"O": "triplet", "O⁺": "quartet", "O⁻": "doublet"}, "in_ωB97M-V_eV": {"adiabatic ionisation energy": 13.79, "adiabatic electron affinity": 1.47}}], "thresholds": [{"bond dissociation energy at 0 K": "Mo(O)Me → MoMe + O", "eV": {"ωB97M-V": 5.98, "PBE0-D3(BJ)": 5.8, "r²SCAN-D4": 6.09, "B2GP-PLYP-D3(BJ)": 6.23, "CCSD(T)": 6.16}, "agreement": "They agree on its sign, and span 0.43 eV (7% of ωB97M-V's).", "of_which_eV": {"zero-point": -0.08, "spin–orbit": 0.01}}, {"dissociative ionisation": "e⁻ + Mo(O)Me → MoMe⁺ + O + 2 e⁻", "eV": {"ωB97M-V": 13.13, "PBE0-D3(BJ)": 13.15, "r²SCAN-D4": 13.64, "B2GP-PLYP-D3(BJ)": 13.48, "CCSD(T)": 13.52}, "agreement": "They agree on its sign, and span 0.51 eV (4% of ωB97M-V's).", "of_which_eV": {"zero-point": -0.08, "spin–orbit": 0.0}, "dissociation_energy_of_Mo(O)Me⁺_into_these_in_ωB97M-V_eV": 5.62}, {"dissociative ionisation": "e⁻ + Mo(O)Me → MoMe + O⁺ + 2 e⁻", "eV": {"ωB97M-V": 19.77, "PBE0-D3(BJ)": 19.63, "r²SCAN-D4": 19.78, "B2GP-PLYP-D3(BJ)": 19.88, "CCSD(T)": 19.66}, "agreement": "They agree on its sign, and span 0.25 eV (1% of ωB97M-V's).", "of_which_eV": {"zero-point": -0.08, "spin–orbit": 0.01}, "dissociation_energy_of_Mo(O)Me⁺_into_these_in_ωB97M-V_eV": 12.25}, {"dissociative attachment": "e⁻ + Mo(O)Me → MoMe⁻ + O", "eV": {"ωB97M-V": 5.4, "PBE0-D3(BJ)": 5.44, "r²SCAN-D4": 5.73, "B2GP-PLYP-D3(BJ)": 5.78, "CCSD(T)": 5.53}, "agreement": "They agree on its sign, and span 0.38 eV (7% of ωB97M-V's).", "of_which_eV": {"zero-point": -0.1, "spin–orbit": 0.01}, "dissociation_energy_of_Mo(O)Me⁻_into_these_in_ωB97M-V_eV": 6.48}, {"dissociative attachment": "e⁻ + Mo(O)Me → MoMe + O⁻", "eV": {"ωB97M-V": 4.51, "PBE0-D3(BJ)": 4.43, "r²SCAN-D4": 4.6, "B2GP-PLYP-D3(BJ)": 4.86, "CCSD(T)": 4.77}, "agreement": "They agree on its sign, and span 0.43 eV (10% of ωB97M-V's).", "of_which_eV": {"zero-point": -0.08, "spin–orbit": 0.01}, "dissociation_energy_of_Mo(O)Me⁻_into_these_in_ωB97M-V_eV": 5.59}, {"ion pair": "e⁻ + Mo(O)Me → MoMe⁺ + O⁻ + e⁻", "eV": {"ωB97M-V": 11.66, "PBE0-D3(BJ)": 11.78, "r²SCAN-D4": 12.15, "B2GP-PLYP-D3(BJ)": 12.11, "CCSD(T)": 12.13}, "agreement": "They agree on its sign, and span 0.49 eV (4% of ωB97M-V's).", "of_which_eV": {"zero-point": -0.08, "spin–orbit": 0.0}}]}, {"parts": [{"species": "MoO", "name": "molybdenum monoxide", "spins": {"MoO": "quintet", "MoO⁺": "quartet", "MoO⁻": "quartet"}, "in_ωB97M-V_eV": {"adiabatic ionisation energy": 7.53, "adiabatic electron affinity": 1.18}}, {"species": "CH3", "name": "methyl radical", "spins": {"CH3": "doublet", "CH3⁺": "singlet", "CH3⁻": "singlet"}, "in_ωB97M-V_eV": {"adiabatic ionisation energy": 9.74, "adiabatic electron affinity": 0.05}}], "thresholds": [{"bond dissociation energy at 0 K": "Mo(O)Me → MoO + CH3", "eV": {"ωB97M-V": 2.89, "PBE0-D3(BJ)": 2.8, "r²SCAN-D4": 2.7, "B2GP-PLYP-D3(BJ)": 2.88, "CCSD(T)": 2.86}, "agreement": "They agree on its sign, and span 0.19 eV (7% of ωB97M-V's).", "of_which_eV": {"zero-point": -0.13, "spin–orbit": -0.04}}, {"dissociative ionisation": "e⁻ + Mo(O)Me → MoO⁺ + CH3 + 2 e⁻", "eV": {"ωB97M-V": 10.42, "PBE0-D3(BJ)": 10.43, "r²SCAN-D4": 10.37, "B2GP-PLYP-D3(BJ)": 10.27, "CCSD(T)": 10.27}, "agreement": "They agree on its sign, and span 0.16 eV (2% of ωB97M-V's).", "of_which_eV": {"zero-point": -0.12, "spin–orbit": 0.0}, "dissociation_energy_of_Mo(O)Me⁺_into_these_in_ωB97M-V_eV": 2.9}, {"dissociative ionisation": "e⁻ + Mo(O)Me → MoO + CH3⁺ + 2 e⁻", "eV": {"ωB97M-V": 12.62, "PBE0-D3(BJ)": 12.79, "r²SCAN-D4": 12.85, "B2GP-PLYP-D3(BJ)": 12.66, "CCSD(T)": 12.67}, "agreement": "They agree on its sign, and span 0.23 eV (2% of ωB97M-V's).", "of_which_eV": {"zero-point": -0.09, "spin–orbit": -0.04}, "dissociation_energy_of_Mo(O)Me⁺_into_these_in_ωB97M-V_eV": 5.1}, {"dissociative attachment": "e⁻ + Mo(O)Me → MoO⁻ + CH3", "eV": {"ωB97M-V": 1.7, "PBE0-D3(BJ)": 1.88, "r²SCAN-D4": 1.81, "B2GP-PLYP-D3(BJ)": 1.83, "CCSD(T)": 1.62}, "agreement": "They agree on its sign, and span 0.26 eV (15% of ωB97M-V's).", "of_which_eV": {"zero-point": -0.13, "spin–orbit": -0.04}, "dissociation_energy_of_Mo(O)Me⁻_into_these_in_ωB97M-V_eV": 2.78}, {"dissociative attachment": "e⁻ + Mo(O)Me → MoO + CH3⁻", "eV": {"ωB97M-V": 2.83, "PBE0-D3(BJ)": 2.87, "r²SCAN-D4": 2.83, "B2GP-PLYP-D3(BJ)": 2.93, "CCSD(T)": 2.81}, "agreement": "They agree on its sign, and span 0.12 eV (4% of ωB97M-V's).", "of_which_eV": {"zero-point": -0.16, "spin–orbit": -0.04}, "dissociation_energy_of_Mo(O)Me⁻_into_these_in_ωB97M-V_eV": 3.91}, {"ion pair": "e⁻ + Mo(O)Me → MoO⁺ + CH3⁻ + e⁻", "eV": {"ωB97M-V": 10.37, "PBE0-D3(BJ)": 10.51, "r²SCAN-D4": 10.5, "B2GP-PLYP-D3(BJ)": 10.32, "CCSD(T)": 10.22}, "agreement": "They agree on its sign, and span 0.29 eV (3% of ωB97M-V's).", "of_which_eV": {"zero-point": -0.15, "spin–orbit": 0.0}}]}], "notes": ["In ωB97M-V the lowest dissociative ionisation here is e⁻ + Mo(O)Me → MoO⁺ + CH3 + 2 e⁻, at 10.42 eV. It's the lowest in the other methods too.", "In ωB97M-V the lowest dissociative attachment here is e⁻ + Mo(O)Me → MoO⁻ + CH3, at 1.70 eV. It's the lowest in the other methods too."]}, "structures": [{"species": "Mo(O)Me", "spin": "quartet", "⟨S²⟩_in_ωB97M-V": 3.77, "spins_relaxed": ["doublet", "quartet"], "electronic_energies_of_other_low_spins_over_this_one_eV": {"doublet": {"ωB97M-V": 0.41, "PBE0-D3(BJ)": 0.51, "r²SCAN-D4": 0.47, "B2GP-PLYP-D3(BJ)": 0.45, "note": "This is a mixture of spins (⟨S²⟩ is 1.39 in ωB97M-V), so the pure doublet's gap may differ much."}}, "starts_relaxed": {"by the learned potential": 34, "by DFT": 10}, "in_ωB97X-D3(BJ)": {"parts": [{"part": "Mo", "count": 1, "Hirshfeld_charge_e": 0.57, "Hirshfeld_spin": 2.9}, {"part": "O", "count": 1, "distances_Å": {"Mo–O": 1.664}, "Hirshfeld_charge_e": -0.37, "Hirshfeld_spin": 0.02}, {"part": "Me", "count": 1, "distances_Å": {"Mo–C": 2.124}, "Hirshfeld_charge_e": -0.21, "Hirshfeld_spin": 0.07}], "angles_degrees": {"C–Mo–O": [125]}, "zero_point_energy_eV": 1.005, "harmonic_wavenumbers_cm⁻¹": "107 190 474 490 615 1045 1208 1431 1438 3005 3067 3148", "atoms_Å": "Mo 0.000 0.000 0.000; O 0.693 -1.112 -1.026; C 0.421 0.161 2.076; H 0.776 1.181 2.289; H 1.161 -0.545 2.457; H -0.512 0.021 2.641"}}, {"species": "Mo(O)Me⁺", "spin": "triplet", "⟨S²⟩_in_ωB97M-V": 2.02, "spins_relaxed": ["singlet", "triplet", "quintet"], "electronic_energies_of_other_low_spins_over_this_one_eV": {"singlet": {"ωB97M-V": 0.28, "PBE0-D3(BJ)": 0.31, "r²SCAN-D4": 0.23, "B2GP-PLYP-D3(BJ)": 0.26, "note": "This is a mixture of spins (⟨S²⟩ is 0.88 in ωB97M-V), so the pure singlet's gap may differ much. It's probably about twice as large."}}, "starts_relaxed": {"by the learned potential": 36, "by DFT": 13}, "in_ωB97X-D3(BJ)": {"parts": [{"part": "Mo", "count": 1, "Hirshfeld_charge_e": 1.16, "Hirshfeld_spin": 1.96}, {"part": "O", "count": 1, "distances_Å": {"Mo–O": 1.614}, "Hirshfeld_charge_e": -0.17, "Hirshfeld_spin": -0.06}, {"part": "Me", "count": 1, "distances_Å": {"Mo–C": 2.065}, "Hirshfeld_charge_e": 0.02, "Hirshfeld_spin": 0.1}], "angles_degrees": {"C–Mo–O": [111]}, "zero_point_energy_eV": 1.019, "harmonic_wavenumbers_cm⁻¹": "36 197 542 553 634 1154 1234 1393 1410 3016 3094 3167", "atoms_Å": "Mo 0.000 0.000 0.000; O 0.774 -1.285 -0.595; C 0.281 0.145 2.041; H 0.739 1.120 2.257; H 0.920 -0.650 2.426; H -0.703 0.093 2.528"}}, {"species": "Mo(O)Me⁻", "spin": "triplet", "⟨S²⟩_in_ωB97M-V": 2.03, "spins_relaxed": ["singlet", "triplet", "quintet"], "electronic_energies_of_other_low_spins_over_this_one_eV": {"quintet": {"ωB97M-V": 0.1, "PBE0-D3(BJ)": -0.11, "r²SCAN-D4": -0.16, "B2GP-PLYP-D3(BJ)": 0.1}, "singlet": {"ωB97M-V": 0.33, "PBE0-D3(BJ)": 0.25, "r²SCAN-D4": 0.12, "B2GP-PLYP-D3(BJ)": 0.26, "note": "This is a mixture of spins (⟨S²⟩ is 1.01 in ωB97M-V), so the pure singlet's gap may differ much. It's probably about twice as large."}}, "starts_relaxed": {"by the learned potential": 48, "by DFT": 18}, "in_ωB97X-D3(BJ)": {"parts": [{"part": "Mo", "count": 1, "Hirshfeld_charge_e": -0.12, "Hirshfeld_spin": 1.98}, {"part": "O", "count": 1, "distances_Å": {"Mo–O": 1.688}, "Hirshfeld_charge_e": -0.49, "Hirshfeld_spin": -0.02}, {"part": "Me", "count": 1, "distances_Å": {"Mo–C": 2.152}, "Hirshfeld_charge_e": -0.39, "Hirshfeld_spin": 0.04}], "angles_degrees": {"C–Mo–O": [125]}, "zero_point_energy_eV": 0.98, "harmonic_wavenumbers_cm⁻¹": "115 174 428 442 557 983 1135 1436 1436 2974 3032 3103", "atoms_Å": "Mo 0.000 0.000 0.000; O 0.508 -0.952 -1.297; C 0.739 -0.156 2.015; H 1.169 0.817 2.303; H 1.493 -0.932 2.182; H -0.116 -0.352 2.683"}}], "notes_on_the_results": {"doubts": ["ωB97M-V is 0.47 eV from CCSD(T) for e⁻ + Mo(O)Me → MoMe⁺ + O⁻ + e⁻ (and over 0.35 eV for 1 more threshold), so the main value is unsure.", "CCSD(T) is unsure, since its triples move it by 0.75 eV for e⁻ + Mo(O)Me → MoMe⁺ + O + 2 e⁻ (and over 0.6 eV for 2 more thresholds).", "The methods disagree on the spin of Mo(O)Me⁻: the quintet is lower in PBE0-D3(BJ) and r²SCAN-D4, by up to 0.16 eV. The relaxed Mo(O)Me⁻ is taken as the triplet in every method.", "In the reference determinant of B2GP-PLYP-D3(BJ), Mo(O)Me⁻ is a mixture of spins (⟨S²⟩ is 2.21, against 2.00 for a pure triplet), which makes B2GP-PLYP-D3(BJ) less sure.", "In the reference determinant of B2GP-PLYP-D3(BJ), MoMe⁻ is a mixture of spins (⟨S²⟩ is 6.60, against 6.00 for a pure quintet), which makes B2GP-PLYP-D3(BJ) less sure.", "The methods disagree on the spin of MoO⁺: the doublet is lower in ωB97M-V, by up to 0.10 eV. The relaxed MoO⁺ is taken as the quartet in every method.", "The methods disagree on the spin of MoO⁻: the sextet is lower in PBE0-D3(BJ) and r²SCAN-D4, by up to 0.23 eV. The relaxed MoO⁻ is taken as the quartet in every method.", "In the reference determinant of B2GP-PLYP-D3(BJ), Mo(O)Me⁻ at the neutral's structure is a mixture of spins (⟨S²⟩ is 2.19, against 2.00 for a pure triplet), which makes B2GP-PLYP-D3(BJ) less sure."]}, "run_times": ["search over shapes, conformers and spins, with the learned potential OrbMol-v2, 2 runs (5 to 6 atoms): 14 to 21 s each on 4 vCPUs (AMD EPYC).", "ωB97X-D3(BJ) relaxations of a neutral species, with its vibrations, and its single points in four functionals and with spin–orbit coupling, and its ions at that structure, its Hartree–Fock orbitals and its dipole in small fields, in PySCF, 5 runs (1 to 6 atoms): 35 to 941 s each on 4 vCPUs (AMD EPYC).", "CCSD(T) in a quadruple-zeta basis, in PySCF, 9 runs (5 to 6 atoms): 94 to 411 s each on 8 vCPUs (AMD EPYC, Intel Xeon).", "search over the ions' shapes, conformers and spins, with the learned potential OrbMol-v2, 3 runs (4 to 6 atoms): 24 to 29 s each on 4 vCPUs (AMD EPYC, Intel Xeon).", "ωB97X-D3(BJ) relaxations of a cation, with its vibrations, and its single points in four functionals and with spin–orbit coupling, in PySCF, 5 runs (1 to 6 atoms): 7 to 574 s each on 4 vCPUs (AMD EPYC, Intel Xeon).", "ωB97X-D3(BJ) relaxations of an anion, with its vibrations, and its single points in four functionals and with spin–orbit coupling, in PySCF, 5 runs (1 to 6 atoms): 10 to 1,150 s each on 4 vCPUs (AMD EPYC).", "CCSD(T) in a quadruple-zeta basis, in PySCF, 9 runs (1 to 4 atoms): 5 to 182 s each on 4 vCPUs (AMD EPYC)."]}